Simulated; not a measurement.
{"formula": "TlSn2Br5", "space_group": "I4/mcm", "property": "electronic permittivity and Born charges", "method": {"name": "HSE06 perturbation theory, with the ions held, on the structure from r²SCAN+rVV10", "program": "dft", "known_error": "In our tests of HSE06 on 19 crystals without moments, the electronic permittivity was typically 2% from the measured one, and at worst 35% too low."}, "notes": ["The indices and the reflectance, at normal incidence, hold well below the gap and above the vibrations, and the polarisability is by Clausius and Mossotti's relation. A single permittivity is a mean over directions, and the single index and the reflectance follow from the mean electronic permittivity. The principal indices are listed lowest first, and the birefringence is their spread.", "Tensors have x along a and y in the plane of a and b, and a Born tensor is that of the atom at its site's listed position, with a row for each direction of the field. An element's sites are numbered in the structure's order.", "The structure's stability wasn't tested in HSE06.", "The values leave out spin–orbit coupling.", "The remaining notes are on the crystal's structure and ground state.", "Without spin–orbit coupling, the gap in r²SCAN+rVV10 of a halide of Tl or Pb is typically about 10% too narrow."], "structure": {"cell": {"a": 8.291, "c": 14.249}, "sites": [["Tl", "4a", 0, 0, 0.25], ["Sn", "8h", 0.1749, 0.6749, 0], ["Br", "4c", 0, 0, 0], ["Br", "16l", 0.1604, 0.6604, 0.3606]], "relaxed_in": "r²SCAN+rVV10", "starting_structure": "a calculated one from the Materials Project"}, "values": {"electronic_permittivity": 5.48, "refractive_index": 2.34, "principal_refractive_indices": [2.202, 2.406, 2.406], "birefringence": 0.203, "reflectance_below_the_gap": 0.161, "electronic_polarisability_Å3_per_formula_unit": 35.0, "electronic_permittivity_tensor": [[5.79, 0, 0], [0, 5.79, 0], [0, 0, 4.85]], "born_charges_e": [{"site": "Tl", "mean": 2.09, "tensor": [[1.94, 0, 0], [0, 1.94, 0], [0, 0, 2.37]]}, {"site": "Sn", "mean": 3.6, "tensor": [[4.08, -0.21, 0], [-0.21, 4.08, 0], [0, 0, 2.64]]}, {"site": "Br1", "mean": -2.36, "tensor": [[-3.04, 0.24, 0], [-0.24, -3.04, 0], [0, 0, -0.98]]}, {"site": "Br2", "mean": -1.73, "tensor": [[-1.76, -0.07, -0.23], [-0.07, -1.76, -0.23], [-0.16, -0.16, -1.67]]}]}, "ground_state": {"method": "r²SCAN+rVV10", "program": "dft", "energy_above_hull_meV_per_atom": 0, "magnetic_order": "none"}, "run_times": {"this_property": ["HSE06 single point (16 atoms, 16 k-points): 13 s on 16 vCPUs (AMD EPYC).", "HSE06 DFPT permittivity and Born charges with their ground state (16 atoms, 16 k-points, further k-points of its own for the field's response): 73 s on 32 vCPUs (AMD EPYC).", "Together these used 42 vCPU-minutes."]}}